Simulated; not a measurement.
{"material": "amorphous SiO₂/largely crystalline HfO₂ with an oxide layer of 50% Dy and 50% Sn", "family": "dipole layers between amorphous silica and largely crystalline hafnia", "design": {"dopant": "Sn", "codopant": "Dy", "share": 50}, "added_cations_1e14_per_cm2": {"Dy": 3.63, "Sn": 3.63}, "method": "Learned potentials made this structure. NEP89 quenched the two films, and PET-MAD relaxed them, and then, with every mass set to 25 u, melted the middle of the stack at 5000 K, held it at 3200 K for 4.5 ps, cooled it to 1400 K in 9 ps and then to 100 K, and relaxed it. r²SCAN in our DFT code at 500 eV (PAW, Γ point, dipole correction) then relaxed it for up to 12 steps, towards 0.12 eV/Å. Atoms tagged 0 stayed where the potentials put them, and those tagged 2 moved as one body. The undoped stacks' and crystalline oxides' values were calculated beforehand in our DFT code, with the same PAW files. A threshold shift is the vacuum step of a blank, which is the same stack with a layer of HfO₂, less this stack's. The learned potential is poor for open 4f shells, so it melted Y in place of Dy, and only the DFT relaxation tells the two apart. There Dy is trivalent, with its 4f electrons held in the core, so their levels are left out of the gap.", "check_against_measurements": "This method missed its check: for six elements, differences between mean shifts were 0.32 V off, where 0.25 was allowed and predicting no change gives 0.44. That supports a large change's direction, and not its size. The other quantities are unchecked. Measured with Dy alone, in other stacks: about −0.25 V from a 1 nm cap, of which an unknown share reached the interface (Van Elshocht et al., Journal of Vacuum Science and Technology B 27, 209, 2009). No measured shift was compared for Sn.", "limits": "There is no silicon channel, gate metal or fixed charge, and the layer was put at the interface by hand. The potentials have no explicit long-range electrostatics. PET-MAD's energies favour large dipoles more than r²SCAN's do, so it probably exaggerates differences between layers. The slab's free faces can set its gap. The melt's height is fixed by an assumed volume for each oxide, which the added thickness mostly repeats.", "note": "This is one small glass. Its step scatters from glass to glass by 0.6 to 1.2 V, depending on the layer, so only the mean of many is a prediction. A state's shares are as our DFT code divides it among the atoms, and another division would give other shares.", "caution": "Some of these results are doubtful; see the notes after them.", "zero_of_the_shifts": "The blank only adds HfO₂ to HfO₂, which should shift nothing, yet its vacuum step lies 0.26 ± 0.05 V from that of the stack with no layer, for an unknown cause. So the zero of these shifts is unsure by about that much, and those from the blank were mostly more negative than the measured ones. This layer's mean shift is negative from the blank and positive from the stack with no layer, so the calculation doesn't show which way it moves a threshold.", "threshold_shift_of_all_cells_V": {"mean": -0.231, "standard_error": 0.069, "cells": 121, "mean_from_the_stack_with_no_layer": 0.03}, "r2SCAN": {"vacuum_step_hafnia_less_silica_eV": -1.036, "slab_gap_eV": 3.353, "highest_filled_state_shares": {"O": 0.51, "Si": 0.01, "Hf": 0.03, "Sn": 0.45, "Dy": 0.0}, "lowest_empty_state_shares": {"O": 0.57, "Si": 0.04, "Hf": 0.05, "Sn": 0.31, "Dy": 0.04}, "threshold_shift_V": -0.018, "largest_force_left_eV_per_angstrom": 0.048, "dopants": {"Dy": {"effective_coordination_number": 5.94, "oxygen_bond_angstrom": 2.281, "share_of_its_oxygens_on_Si": 0.16, "share_of_its_oxygens_on_Hf": 0.84}, "Sn": {"effective_coordination_number": 4.58, "oxygen_bond_angstrom": 2.055, "share_of_its_oxygens_on_Si": 0.32, "share_of_its_oxygens_on_Hf": 0.74}}, "Si_O_Si_bridges": 43, "oxygens_on_one_Si": 10, "O_O_bonds": 1}, "structure_from_the_learned_potentials": {"cell_angstrom": [10.5, 10.5, 29.0], "elements": "O Si O O O Si Si Si Si O O Si O O Si O O Si O O O Si O O O O O Si Si Si O O O O O Si O Si O Si O O O Si Si O O O Si Si O O Si O Si O O O O O O Si O O Si O O O O O O Si Hf O O Hf O Hf O Hf O O Hf O Hf O O O O O Hf Hf Hf O O Hf O O O Hf O Hf O Hf O O O O Hf Hf Hf Hf O Hf O O O Hf O O O O O Hf O Hf O O O O Hf O O O O Hf O O O O O Hf O O O Sn Sn O O O Dy Sn O Dy O O Sn O Dy O Dy O O O O O", "tags": "0001011010000111101011011110001101000101110000011001111010000110010101112222112111222211111122212211222211112211122221122121221111122111212222111111111111111111111111", "positions_angstrom": [[9.705, 2.914, 5.19], [5.353, 4.503, 6.601], [2.316, 9.972, 5.715], [6.339, 3.826, 10.574], [0.91, 6.389, 7.531], [0.247, 6.212, 13.14], [7.103, 9.366, 11.361], [0.956, 6.766, 5.931], [2.72, 7.592, 13.181], [6.154, 0.969, 7.796], [7.594, 1.298, 5.628], [10.492, 2.656, 8.34], [0.578, 3.699, 7.245], [8.809, 7.02, 10.371], [5.117, 2.847, 10.982], [1.511, 7.579, 9.577], [3.478, 0.087, 12.346], [9.18, 1.547, 5.967], [7.187, 8.926, 9.79], [6.654, 5.392, 6.222], [1.347, 3.146, 11.441], [3.468, 9.649, 11.048], [1.204, 1.643, 8.718], [4.763, 9.9, 10.032], [8.536, 9.055, 12.068], [6.779, 0.378, 11.803], [9.341, 2.506, 12.136], [7.882, 5.614, 7.227], [3.874, 9.891, 6.251], [2.011, 6.292, 8.716], [1.92, 6.169, 13.228], [6.306, 6.352, 9.769], [5.508, 2.968, 6.084], [4.092, 7.458, 14.196], [10.183, 0.298, 5.617], [0.75, 9.684, 6.18], [4.953, 0.424, 5.549], [7.534, 7.369, 9.435], [9.308, 1.839, 7.565], [2.371, 3.556, 10.281], [10.195, 9.275, 10.141], [3.783, 3.743, 11.0], [0.666, 5.363, 5.108], [6.073, 1.426, 6.231], [3.725, 6.947, 6.414], [9.153, 5.271, 6.382], [5.13, 4.514, 8.222], [2.035, 4.987, 9.605], [10.271, 3.557, 11.361], [10.303, 4.247, 5.924], [4.221, 5.457, 5.956], [9.995, 3.432, 9.722], [1.081, 9.133, 9.316], [0.117, 7.516, 12.172], [6.326, 4.794, 9.304], [3.804, 10.355, 7.816], [5.368, 0.248, 14.145], [2.442, 7.147, 5.478], [4.506, 8.368, 6.176], [0.769, 9.697, 7.814], [0.193, 8.203, 5.714], [9.599, 8.202, 11.182], [7.509, 1.635, 14.102], [7.91, 7.113, 7.878], [4.909, 0.551, 8.765], [3.3, 8.122, 11.746], [7.689, 4.542, 8.448], [4.878, 1.837, 9.756], [3.37, 6.848, 8.01], [2.196, 9.979, 10.102], [10.185, 4.958, 12.223], [6.308, 1.195, 13.137], [0.956, 6.505, 23.453], [0.948, 2.502, 21.885], [0.956, 5.028, 22.069], [4.454, 1.251, 23.466], [9.7, 8.687, 16.524], [2.747, 10.051, 18.319], [2.706, 5.354, 23.885], [0.978, 2.138, 19.764], [1.069, 0.79, 18.028], [0.574, 6.11, 17.99], [6.204, 3.914, 22.359], [6.206, 0.102, 23.892], [0.952, 1.247, 23.465], [7.952, 10.281, 22.071], [2.842, 6.347, 16.387], [0.657, 1.198, 14.35], [2.53, 6.477, 19.882], [7.948, 3.571, 18.316], [6.282, 4.924, 18.456], [4.429, 2.288, 19.765], [7.954, 6.503, 23.456], [4.451, 7.751, 21.878], [0.954, 10.283, 22.064], [6.174, 10.076, 18.652], [2.703, 2.544, 23.84], [7.949, 2.504, 21.88], [2.726, 9.576, 16.306], [9.658, 4.793, 18.661], [6.207, 7.794, 23.833], [7.953, 1.252, 23.464], [4.455, 10.279, 22.077], [2.704, 3.912, 22.364], [1.133, 8.745, 18.279], [2.751, 1.101, 19.821], [4.577, 3.495, 18.061], [4.491, 6.05, 18.333], [6.204, 9.166, 22.361], [9.703, 9.168, 22.35], [0.71, 2.111, 16.362], [4.656, 7.096, 16.512], [9.724, 1.085, 19.753], [4.455, 6.498, 23.46], [2.698, 7.796, 23.831], [9.696, 2.548, 23.842], [7.95, 7.754, 21.871], [7.975, 7.49, 19.768], [2.69, 3.612, 20.156], [9.705, 5.359, 23.883], [4.453, 5.027, 22.07], [8.148, 6.086, 18.105], [9.704, 7.799, 23.821], [4.381, 7.46, 19.835], [4.451, 2.5, 21.88], [2.703, 9.165, 22.356], [6.078, 8.335, 12.088], [4.57, 0.776, 17.998], [9.754, 3.567, 20.258], [3.016, 9.017, 20.148], [9.612, 10.177, 17.956], [9.705, 0.104, 23.881], [6.204, 5.352, 23.884], [0.758, 3.41, 18.076], [9.654, 8.826, 20.105], [7.942, 2.129, 19.753], [2.7, 0.102, 23.884], [6.176, 8.865, 20.262], [7.954, 5.031, 22.068], [0.956, 7.753, 21.867], [6.201, 2.545, 23.835], [9.702, 3.916, 22.364], [6.13, 3.645, 20.19], [7.773, 0.683, 18.242], [7.658, 8.659, 18.118], [5.508, 8.797, 13.859], [9.402, 2.11, 14.064], [2.726, 2.03, 15.932], [10.027, 3.43, 15.39], [2.404, 2.44, 9.032], [8.174, 7.246, 16.199], [4.761, 2.233, 16.34], [6.119, 1.086, 20.061], [2.559, 4.992, 18.239], [9.612, 0.941, 16.447], [1.834, 8.676, 13.989], [0.765, 7.451, 19.767], [6.296, 6.337, 19.936], [1.178, 7.823, 16.081], [9.645, 6.227, 20.149], [2.566, 0.25, 14.319], [4.638, 8.579, 18.05], [6.155, 5.782, 16.492], [10.076, 6.523, 14.589], [6.306, 8.269, 15.549], [5.41, 2.379, 12.505]]}, "structure_after_r2SCAN": {"cell_angstrom": [10.5, 10.5, 29.0], "elements": "O Si O O O Si Si Si Si O O Si O O Si O O Si O O O Si O O O O O Si Si Si O O O O O Si O Si O Si O O O Si Si O O O Si Si O O Si O Si O O O O O O Si O O Si O O O O O O Si Hf O O Hf O Hf O Hf O O Hf O Hf O O O O O Hf Hf Hf O O Hf O O O Hf O Hf O Hf O O O O Hf Hf Hf Hf O Hf O O O Hf O O O O O Hf O Hf O O O O Hf O O O O Hf O O O O O Hf O O O Sn Sn O O O Dy Sn O Dy O O Sn O Dy O Dy O O O O O", "tags": "0001011010000111101011011110001101000101110000011001111010000110010101112222112111222211111122212211222211112211122221122121221111122111212222111111111111111111111111", "positions_angstrom": [[9.705, 2.914, 5.19], [5.353, 4.503, 6.601], [2.316, 9.972, 5.715], [6.326, 3.816, 10.551], [0.91, 6.389, 7.531], [0.27, 6.073, 12.971], [7.226, 9.38, 11.319], [0.956, 6.766, 5.931], [2.798, 7.346, 12.885], [6.154, 0.969, 7.796], [7.594, 1.298, 5.628], [10.492, 2.656, 8.34], [0.578, 3.699, 7.245], [8.851, 7.051, 10.331], [5.101, 2.853, 10.959], [1.485, 7.588, 9.537], [3.927, -0.505, 12.309], [9.18, 1.547, 5.967], [7.327, 8.983, 9.735], [6.654, 5.392, 6.222], [1.343, 3.066, 11.384], [3.657, 9.303, 10.851], [1.204, 1.643, 8.718], [4.894, 9.767, 9.88], [8.651, 9.094, 12.051], [6.815, 0.369, 11.781], [9.363, 2.333, 12.062], [7.882, 5.614, 7.227], [3.874, 9.891, 6.251], [2.011, 6.292, 8.716], [1.936, 5.961, 13.01], [6.334, 6.372, 9.767], [5.508, 2.968, 6.084], [4.19, 7.255, 13.831], [10.183, 0.298, 5.617], [0.75, 9.684, 6.18], [4.953, 0.424, 5.549], [7.562, 7.398, 9.425], [9.308, 1.839, 7.565], [2.358, 3.56, 10.256], [10.289, 9.344, 10.178], [3.776, 3.754, 10.959], [0.666, 5.363, 5.108], [6.073, 1.426, 6.231], [3.725, 6.947, 6.414], [9.153, 5.271, 6.382], [5.13, 4.514, 8.222], [2.005, 4.998, 9.615], [10.25, 3.429, 11.323], [10.303, 4.247, 5.924], [4.221, 5.457, 5.956], [9.968, 3.402, 9.693], [1.133, 9.157, 9.313], [0.168, 7.408, 12.053], [6.33, 4.814, 9.302], [3.804, 10.355, 7.816], [5.433, 0.283, 14.138], [2.442, 7.147, 5.478], [4.506, 8.368, 6.176], [0.769, 9.697, 7.814], [0.193, 8.203, 5.714], [9.668, 8.209, 11.143], [7.516, 1.737, 14.023], [7.91, 7.113, 7.878], [4.909, 0.551, 8.765], [3.379, 7.753, 11.388], [7.689, 4.542, 8.448], [4.824, 1.767, 9.809], [3.37, 6.848, 8.01], [2.335, 9.903, 10.121], [10.117, 4.856, 12.103], [6.336, 1.208, 13.098], [1.133, 6.415, 22.957], [1.125, 2.413, 21.389], [1.133, 4.938, 21.574], [4.631, 1.161, 22.97], [9.834, 8.7, 16.052], [2.915, 9.96, 17.871], [2.883, 5.264, 23.39], [1.132, 2.063, 19.299], [1.2, 0.707, 17.512], [0.743, 6.055, 17.502], [6.38, 3.824, 21.863], [6.383, 0.013, 23.396], [1.129, 1.158, 22.969], [8.129, 10.192, 21.575], [2.983, 6.225, 15.976], [0.811, 1.116, 13.991], [2.697, 6.422, 19.399], [8.123, 3.504, 17.816], [6.461, 4.862, 17.979], [4.588, 2.208, 19.281], [8.132, 6.414, 22.96], [4.628, 7.662, 21.382], [1.131, 10.193, 21.568], [6.32, 10.008, 18.15], [2.88, 2.455, 23.344], [8.126, 2.414, 21.384], [2.88, 9.441, 15.868], [9.828, 4.724, 18.142], [6.384, 7.704, 23.337], [8.13, 1.163, 22.968], [4.632, 10.189, 21.581], [2.881, 3.822, 21.868], [1.301, 8.666, 17.827], [2.898, 1.022, 19.316], [4.72, 3.45, 17.623], [4.676, 5.975, 17.886], [6.381, 9.076, 21.865], [9.88, 9.079, 21.854], [0.97, 2.112, 15.947], [4.796, 6.99, 16.047], [9.88, 1.02, 19.26], [4.632, 6.409, 22.965], [2.875, 7.707, 23.335], [9.874, 2.458, 23.346], [8.127, 7.664, 21.375], [8.142, 7.423, 19.266], [2.868, 3.524, 19.696], [9.882, 5.269, 23.388], [4.63, 4.938, 21.574], [8.321, 6.035, 17.606], [9.882, 7.709, 23.325], [4.566, 7.389, 19.354], [4.628, 2.41, 21.384], [2.88, 9.075, 21.86], [6.238, 8.278, 11.955], [4.729, 0.729, 17.498], [9.926, 3.501, 19.752], [3.187, 8.944, 19.674], [9.741, 10.146, 17.458], [9.882, 0.014, 23.385], [6.381, 5.263, 23.388], [0.979, 3.358, 17.64], [9.814, 8.753, 19.595], [8.087, 2.067, 19.258], [2.876, 0.012, 23.388], [6.348, 8.79, 19.76], [8.131, 4.941, 21.572], [1.133, 7.663, 21.371], [6.378, 2.455, 23.339], [9.879, 3.826, 21.869], [6.323, 3.55, 19.693], [7.921, 0.628, 17.741], [7.798, 8.596, 17.62], [5.336, 8.873, 13.54], [9.455, 1.922, 14.004], [2.934, 1.944, 15.48], [10.261, 3.429, 15.034], [2.393, 2.474, 8.975], [8.247, 7.244, 15.716], [4.949, 2.249, 15.876], [6.28, 0.998, 19.567], [2.746, 4.921, 17.803], [9.716, 1.0, 15.949], [1.948, 8.501, 13.627], [0.92, 7.364, 19.293], [6.486, 6.254, 19.463], [1.272, 7.661, 15.728], [9.812, 6.141, 19.653], [2.644, 0.1, 14.04], [4.764, 8.521, 17.59], [6.312, 5.705, 16.027], [10.122, 6.429, 14.414], [6.312, 8.234, 15.127], [5.355, 2.33, 12.46]]}, "notes_on_the_results": {"known_limit": "Where our DFT code holds a lanthanide's 4f shell in the core, it uses pslibrary's PAW files with an added f projector. That projector was set by agreement with VASP, so a repeat in VASP isn't wholly independent. "}, "run_times": ["melt and quench of 2 cells with the learned potential PET-MAD, 64 runs (166 atoms): 2,540 to 7,335 s each on 4 vCPUs (AMD EPYC, Intel Xeon).", "r²SCAN relaxation in our DFT code, 127 runs (166 atoms): 110 to 2,167 s each on 16 vCPUs (AMD EPYC, Intel Xeon).", "HSE06 single point in our DFT code, 3 runs (166 atoms): 571 to 743 s each on 16 vCPUs (AMD EPYC)."]}